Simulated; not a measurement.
{"formula": "VIrSi", "space_group": "Pnma", "property": "band gap", "method": {"name": "HSE06, without phonons or spin–orbit coupling", "program": "dft", "known_error": "In our tests HSE06 closed several narrow gaps, of up to 0.3 eV, and an optical one of 0.75 eV. A zero can also be false where the real crystal has a lower symmetry."}, "notes": ["The remaining notes are on the crystal's structure and ground state.", "r²SCAN can give a metal moments that are too large, or that the real one lacks, and can choose the wrong order.", "r²SCAN's large moments on V made several metals' volumes over 5% too large in our tests."], "values": {"band_gap_eV": 0.0}, "structure": {"cell": {"a": 6.127, "b": 3.899, "c": 7.054}, "sites": [["V", "4c", 0.0242, 0.25, 0.177], ["Ir", "4c", 0.1592, 0.25, 0.5554], ["Si", "4c", 0.2732, 0.25, 0.8729]], "relaxed_in": "r²SCAN", "starting_structure": "a calculated one from the Open Quantum Materials Database"}, "ground_state": {"method": "r²SCAN", "program": "dft", "energy_above_hull_meV_per_atom": 0, "band_gap_eV": 0.0, "band_gap_with_spin_orbit_eV": 0.0, "magnetic_order": "antiferromagnetic"}, "notes_on_the_results": {"notes": ["The bands touch, cross or nearly do, so any gap is under 0.05 eV.", "The band edges aren't followed once the gap has closed, so how far the bands overlap or have crossed is unknown."]}, "run_times": {"this_property": ["HSE06 single point with band energies (12 atoms, 108 k-points, bands at 10 k-points, spin-polarised): 68 s on 16 vCPUs (AMD EPYC).", "HSE06 single point (12 atoms, 108 k-points, spin-polarised): 59 s on 16 vCPUs (AMD EPYC).", "Together these used 34 vCPU-minutes."]}}